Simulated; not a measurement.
{"formula": "Ra2NbVO6", "space_group": "I4/mmm", "property": "refractive index and optical absorption", "method": {"name": "r²SCAN+U by independent particles, moved to HSE06's gap, without excitons, local fields, phonons or spin–orbit coupling", "program": "dft", "known_error": "We have no test on magnets, and in our tests on 54 other crystals with direct gaps over 1.2 eV, it missed the refractive index measured below the gap by 3% on average."}, "notes": ["HSE06 can hold up moments and open a false gap in a compound that is really a metal, as many with one d electron or a mixed valence are.", "The onsets share the error of HSE06's gap. In our tests on seven magnetic oxides of Ti or V, HSE06's gap was 0.9 to 2.2 eV wider than the measured one.", "The remaining notes are on the crystal's structure and ground state.", "Nearly all the compounds of Ra from which the hull is built are copies of like elements' compounds, so a missing competing phase is likelier than usual.", "In our tests on oxides, the gap in r²SCAN with a U missed measured ones by 0.5 eV on average, and was about as often too wide as too narrow.", "r²SCAN+U can choose the wrong magnetic order, or give one to a crystal that really has none.", "With a U, an order of the d orbitals can distort a crystal far more than it really does."], "caution": "Some of these results are doubtful; see the notes after them.", "structure": {"cell": {"a": 5.756, "c": 8.354}, "sites": [["Ra", "4d", 0, 0.5, 0.25], ["Nb", "2a", 0, 0, 0], ["V", "2b", 0, 0, 0.5], ["O", "4e", 0, 0, 0.24], ["O", "8h", 0.2491, 0.2491, 0]], "relaxed_in": "r²SCAN+U (U = 1 eV on V)", "starting_structure": "a guess, made by putting other elements into another crystal's structure, with its cell estimated from like compounds, by learned potentials and a fit to DFT's volumes"}, "values": {"refractive_index_at_long_wavelengths": 2.25, "electronic_permittivity": 5.06, "refractive_index_at_589_nm": 2.34, "refractive_index_at_589_nm_by_polarisation": {"across c": 2.35, "along c": 2.32}, "birefringence_at_long_wavelengths": 0.03, "birefringence_at_589_nm": 0.037, "abbe_number": null, "onset_of_direct_absorption_at_1_per_μm_eV": 3.4, "onset_above_band_gap_eV": 1.53, "onset_of_direct_absorption_at_10_per_μm_eV": 3.91, "direct_absorption_at_589_nm_per_μm": 0.0091, "efficiency_of_an_ideal_solar_cell_0.5_μm_thick_by_direct_absorption_percent": 1.3}, "ground_state": {"method": "r²SCAN+U", "program": "dft", "energy_above_hull_meV_per_atom": 18, "magnetic_order": "antiferromagnetic"}, "notes_on_the_results": {"notes": ["Every transition is moved up by 1.20 eV, which makes the least direct gap 1.92 eV, as in HSE06. The band gap in HSE06 is 1.87 eV, and without phonons nothing is absorbed between the two.", "The transition across r²SCAN+U's least direct gap is forbidden or nearly so: its Kane energy 2|p|²/m is under 0.01 eV. The first transition at that point whose mean Kane energy is 1 eV or more lies 1.62 eV higher.", "Direct absorption that is under 1 per μm, but can still matter in a thick piece, begins at the least direct gap of 1.92 eV.", "Some polarisation reaches 1 per μm at 3.33 eV, and at 3.88 eV all of them do, a spread of 0.55 eV. By axis, it is first reached at 3.33 eV across c and 3.88 eV along c.", "Up to 9 eV, the mean ε₂, smoothed by 0.1 eV, has peaks of 7.4 at 4.0 eV and 7.7 at 6.3 eV.", "Light of 589 nm lies above the direct gap, so the index there is the real part of a complex one, which we haven't tested and which can change fast with the wavelength. The mean index rises by 0.0775 from 656 to 486 nm, for an Abbe number of 17.3, which doesn't count, since the crystal absorbs at or near those wavelengths.", "Sunlight (AM1.5G) offers 17.8 mA/cm² above the band gap of 1.87 eV, of which a film 500 nm thick on a mirror, with no reflection at its front, absorbs 1.0 by direct transitions. With only the radiative loss of a perfect absorber with that gap, a film's efficiency would be 1.3%. That is as uncertain as the absorption near the edge.", "The shift exceeds the gap that it corrects, so the strength of the absorption near the edge is uncertain. Where that absorption is strong, the index is uncertain too, even at long wavelengths. In a magnet one shift for all transitions is crude, and those within an ion's own shell, which colour many such crystals, are missing.", "The remaining notes are on the crystal's structure and ground state.", "The crystal's relaxation began in space group Fm-3m with 10 atoms in the primitive cell, and didn't keep that symmetry.", "The lowest calculated mixture of competing phases rests on the fitted energy of V, with which that metal's compounds are usually off by 0.1 eV for each of its atoms, and seldom by over 0.3. Alloys and other metal-rich compounds of V are left out in r²SCAN+U, and one of them might lower the mixture.", "Against the structure on which the magnetic orders were first compared, the lowest one's relaxation strains the crystal by up to 1.8% and shifts atoms by up to 0.05 Å."]}, "run_times": {"this_property": ["HSE06 single point with band energies (20 atoms, 24 k-points, bands at 5 k-points, spin-polarised): 53 s on 32 vCPUs (Intel Xeon).", "r²SCAN+U single point with independent-particle optics, 2 runs (20 atoms, 216 k-points, spin-polarised): 29 s (1 k-point for the optics, 66 empty bands) and 35 min (100 empty bands, k·p interpolation between the k-points) on 16 vCPUs (AMD EPYC).", "Together these used 10 vCPU-hours."]}}